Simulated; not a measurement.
{"formula": "La5Sn2Bi", "space_group": "I4/mcm", "property": "orbital make-up of the electronic states", "method": {"name": "r²SCAN, with Löwdin's projections of the states", "program": "our DFT code", "known_error": "In our tests on 61 crystals, our DFT code and VASP agreed within 0.05 eV on a centre and 1 point on a share nine times in ten, but another choice of orbitals often changes a share by 10 to 60% of itself, and typically moves a centre by 0.1 eV, or by 0.3 for an early metal's d and 0.7 for a metal's p."}, "notes": ["Our DFT code projects the states on free atoms' orbitals, made orthogonal by Löwdin's method, and our own script averages over energy, so counts and shares are approximate.", "A shell's centre is the mean energy of the middle 80% of its filled states, over all its element's atoms, and its marks are the means around their 10% and 90% points. Its count includes its share of the bonds, so a formally empty shell has one too.", "Energies are from the Fermi level, and states are counted down to −12 eV, or −17 for La 5d, Sn 5s, Sn 5p, Bi 6s and Bi 6p. A shell may have gaps between its marks, so its centre is a mean and needn't be a level. Weight in a distant band can pull a mark far out, and the centre too.", "Densities of states are of both spins, and are converged to about 5%, except beside narrow peaks and in dips. Those at the Fermi level are averaged over about 0.1 eV, so beside a steep edge they take in its tail.", "The rest of the states lies in shells that aren't named, such as most elements' outer s, or in no orbital, as between the atoms. Most metals' empty p shells aren't projected on, so their neighbours' counts and shares take in part of that weight.", "The d shell of La is wide enough to take in part of the neighbours' states, so its weight in the filled states and at the Fermi level can be too high.", "The f shell of La is empty in the free atom, so its count is mixed in from other states, and its weight in the filled states and at the Fermi level depends much on the projection.", "These states are calculated without spin–orbit coupling, which would split Bi 6p and Sn 5p.", "The remaining notes are on the crystal's structure and ground state.", "r²SCAN can give a metal moments that are too large, or that the real one lacks, and can choose the wrong order."], "structure": {"cell": {"a": 8.633, "c": 14.689}, "sites": [["La", "4c", 0, 0, 0], ["La", "16l", 0.1592, 0.6592, 0.1472], ["Sn", "8h", 0.3597, 0.8597, 0], ["Bi", "4a", 0, 0, 0.25]], "relaxed_in": "r²SCAN", "starting_structure": "a calculated one from the Alexandria database"}, "values": {"filled_shells": {"La 5d": {"electrons_per_atom": 2.1, "centre_eV": -1.48, "lower_mark_eV": null, "upper_mark_eV": -0.2}, "La 4f": {"electrons_per_atom": 0.1, "centre_eV": -1.18, "lower_mark_eV": -3.3, "upper_mark_eV": -0.2}, "Sn 5s": {"electrons_per_atom": 1.3, "centre_eV": -7.03, "lower_mark_eV": -7.6, "upper_mark_eV": -5.7}, "Sn 5p": {"electrons_per_atom": 2.8, "centre_eV": -1.71, "lower_mark_eV": -2.9, "upper_mark_eV": -0.7}, "Bi 6s": {"electrons_per_atom": 1.6, "centre_eV": -10.86, "lower_mark_eV": -11.0, "upper_mark_eV": -10.8}, "Bi 6p": {"electrons_per_atom": 3.7, "centre_eV": -2.46, "lower_mark_eV": -3.2, "upper_mark_eV": -1.5}}, "states_at_the_fermi_level_per_eV_per_atom": 0.63, "mean_states_per_eV_per_atom_in_ranges_from_the_fermi_level": {"−1.5 to 0 eV": 0.79, "−0.3 to 0 eV": 0.74, "0 to 0.3 eV": 0.75, "0 to 1.5 eV": 1.28}, "shares_at_the_fermi_level_percent": {"La 5d": 79, "La 4f": 7, "Sn 5p": 7, "Bi 6p": 1, "the rest": 6}, "states_at_the_fermi_level_per_eV_per_atom_of_its_element": {"La 5d": 0.8, "La 4f": 0.069, "Sn 5s": 0.008, "Sn 5p": 0.17, "Bi 6s": 0.006, "Bi 6p": 0.06}}, "ground_state": {"method": "r²SCAN", "program": "our DFT code", "energy_above_hull_meV_per_atom": 24, "magnetic_order": "ferromagnetic"}, "notes_on_the_results": {"notes": ["Part of La 5d lies far down, among the s bands, which pull its lower mark down to −4.7 eV, so that isn't given as a value.", "Within 1.5 eV of the Fermi level the density of states, per eV and atom and averaged over about 0.1 eV, is highest (2.91) at the upper end of that range. Within 1.5 eV of the Fermi level it is lowest (0.49) at −0.70 eV."]}, "run_times": {"this_property": ["Our DFT code, r²SCAN single point with density of states (16 atoms, 5×5×5 k-mesh, 9×9×9 k-mesh for the density of states, spin-polarised): 1.9 min on 16 vCPUs (AMD EPYC)."]}}